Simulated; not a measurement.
{"formula": "Pr2Ir2O7", "space_group": "Fd-3m", "property": "orbital make-up of the electronic states", "method": {"name": "r²SCAN, with Löwdin's projections of the states", "program": "our DFT code", "known_error": "In our tests on 61 crystals, our DFT code and VASP agreed within 0.05 eV on a centre and 1 point on a share nine times in ten, but another choice of orbitals often changes a share by 10 to 60% of itself, and typically moves a centre by 0.1 eV, or by 0.3 for an early metal's d and 0.7 for a metal's p."}, "notes": ["Our DFT code projects the states on free atoms' orbitals, made orthogonal by Löwdin's method, and our own script averages over energy, so counts and shares are approximate.", "A shell's centre is the mean energy of the middle 80% of its filled states, over all its element's atoms, and its marks are the means around their 10% and 90% points. Its count includes its share of the bonds, so a formally empty shell has one too.", "What a shell has below the lowest energy that is counted, as in the 2s bands of N, O and F, is left out, so its count can be short.", "Energies are from the Fermi level, and states are counted down to −12 eV. A shell may have gaps between its marks, so its centre is a mean and needn't be a level. Weight in a distant band can pull a mark far out, and the centre too.", "Densities of states are of both spins, and are converged to about 5%, except beside narrow peaks and in dips. Those at the Fermi level are averaged over about 0.1 eV, so beside a steep edge they take in its tail.", "The rest of the states lies in shells that aren't named, such as most elements' outer s, or in no orbital, as between the atoms. Most metals' empty p shells aren't projected on, so their neighbours' counts and shares take in part of that weight.", "The d shell of Pr is wide enough to take in part of the neighbours' states, so its weight in the filled states and at the Fermi level can be too high.", "These states are calculated without spin–orbit coupling, which would split Ir 5d.", "The remaining notes are on the crystal's structure and ground state.", "Pr is calculated as trivalent, with its 4f electrons held in the core, so their moment and levels are left out. Its PAW file is pslibrary's, regenerated with an added f projector that was set by agreement with VASP.", "Without a U, r²SCAN can turn an insulating oxide or halide with moments into a metal.", "r²SCAN can give a metal moments that are too large, or that the real one lacks, and can choose the wrong order."], "caution": "The crystal's structure or ground state is in some doubt; see the notes after the results.", "values": {"filled_shells": {"Pr 5d": {"electrons_per_atom": 1.2, "centre_eV": -4.69, "lower_mark_eV": -6.5, "upper_mark_eV": -2.3}, "Ir 5d": {"electrons_per_atom": 6.7, "centre_eV": -3.24, "lower_mark_eV": -7.1, "upper_mark_eV": -0.5}, "O 2p": {"electrons_per_atom": 4.9, "centre_eV": -4.4, "lower_mark_eV": -6.9, "upper_mark_eV": -2.0}}, "states_at_the_fermi_level_per_eV_per_atom": 0.36, "mean_states_per_eV_per_atom_in_ranges_from_the_fermi_level": {"−1.5 to 0 eV": 0.58, "−0.3 to 0 eV": 0.33, "0 to 0.3 eV": 0.25, "0 to 1.5 eV": 0.12}, "shares_at_the_fermi_level_percent": {"Ir 5d": 61, "O 2p": 34, "Pr 5d": 2, "the rest": 2}, "states_at_the_fermi_level_per_eV_per_atom_of_its_element": {"Pr 5d": 0.048, "Ir 5d": 1.2, "O 2p": 0.19}}, "structure": {"origin_choice": 2, "cell": {"a": 10.446}, "sites": [["Pr", "16c", 0, 0, 0], ["Ir", "16d", 0.5, 0.5, 0.5], ["O", "8a", 0.125, 0.125, 0.125], ["O", "48f", 0.4201, 0.125, 0.125]], "relaxed_in": "r²SCAN", "starting_structure": "a calculated one from the Materials Project"}, "ground_state": {"method": "r²SCAN", "program": "our DFT code", "energy_above_hull_meV_per_atom": 13, "magnetic_order_without_4f_moments": "antiferromagnetic", "kind_of_order_is_decided_in_this_method": false}, "notes_on_the_results": {"notes": ["Within 1.5 eV of the Fermi level the density of states, per eV and atom and averaged over about 0.1 eV, is highest (0.92) at −0.80 eV. It stays above half of that from −1.38 to −0.38 eV. Within 1.5 eV of the Fermi level it is lowest (0.000) at +1.25 eV.", "The remaining notes are on the crystal's structure and ground state.", "The magnetic order is undecided, since the lowest states are too close to rank with confidence.", "The ground state leaves out spin–orbit coupling, which is strong on Ir, and can change or remove the moments, and with them the order and any gap.", "A further run with spin–orbit coupling ended with markedly other moments than the ground state's, which may or may not be the coupling's doing."]}, "run_times": {"this_property": ["Our DFT code, r²SCAN single point with density of states (44 atoms, 100 k-points, 567-point k-mesh for the density of states, spin-polarised): 8.7 min on 16 vCPUs (AMD EPYC)."]}}